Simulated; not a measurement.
{"formula": "Y2Ag2SeS3", "space_group": "Cm", "property": "large polarons", "method": {"name": "r²SCAN, by Fröhlich's model and Feynman's solution of it, from the band masses, the Born charges and the vibrations at Γ", "program": "dft", "known_error": "In our tests on six simple semiconductors and halides, the electrons' coupling lay within 20% of the value that follows from measurements in five (listed by Devreese, arXiv:cond-mat/0004497) and was half of it in CuCl (whose measured phonon we took from memory), and holes, edges of d or f bands and compounds of Pb, Bi or Po weren't tested."}, "notes": ["Spin–orbit coupling is left out. Where an edge is made of the levels of Se, other than s levels, it can change that carrier's mass severalfold, and the other values change with the mass.", "Masses are in electron masses, at the polar phonons' energy from each band edge, and α is the Fröhlich coupling. The model leaves out short-range forces, which can trap a carrier whatever its α.", "The remaining notes are on the crystal's structure and ground state.", "r²SCAN puts Cu's and Ag's filled d levels too high, so such a compound's gap is typically 0.6 to 1.1 eV too narrow, and can close."], "caution": "Some of these results are doubtful; see the notes after them.", "values": {"electron_frohlich_coupling": 1.09, "electron_polaron_binding_meV": 38, "electron_polaron_mass_m_e": 0.54, "hole_frohlich_coupling": 1.29, "hole_polaron_binding_meV": 45, "hole_polaron_mass_m_e": 0.79, "mean_longitudinal_polar_phonon_meV": 34}, "structure": {"cell": {"a": 9.465, "b": 9.226, "c": 4.135, "beta": 90.85}, "sites": [["Ag", "4b", 0, 0.2493, 0], ["Y", "2a", 0.2401, 0, 0.7917], ["Y", "2a", 0.7544, 0, 0.2519], ["Se", "2a", 0.4501, 0, 0.3001], ["S", "2a", 0.0468, 0, 0.2802], ["S", "4b", 0.2482, 0.3004, 0.7555]], "relaxed_in": "r²SCAN", "starting_structure": "a calculated one from the Open Quantum Materials Database"}, "ground_state": {"method": "r²SCAN", "program": "dft", "energy_above_hull_meV_per_atom": 27, "magnetic_order": "none"}, "notes_on_the_results": {"notes": ["ε∞ is 7.17 and ε₀ is 17.0, and 1/ε∞ − 1/ε₀, as a mean over directions, is 0.0806. The longitudinal polar modes that screen most lie between 26 and 39 meV.", "Electrons, at Γ: the conductivity mass is 0.44, and α uses ⟨√m⟩² = 0.46. Summed over the polar modes, α is 1.09, and with a mean phonon of 34 meV the length √(ħ/2mω) is 15.7 Å. The polaron is bound by 37.7 meV, and its mass is 0.54.", "Holes, at Γ: the conductivity mass is 0.63, and α uses ⟨√m⟩² = 0.63. Summed over the polar modes, α is 1.29, and with a mean phonon of 34 meV the length √(ħ/2mω) is 13.4 Å. The polaron is bound by 44.5 meV, and its mass is 0.79.", "With so narrow a calculated gap, ε∞ and a light band's mass can be far off, and the polarons' values with them."]}, "run_times": {"this_property": ["r²SCAN DFPT Γ-point phonons, permittivity and Born charges with their ground state (8 atoms, 128 k-points, further k-points of its own for the field's response): 38 s on 16 vCPUs (AMD EPYC).", "r²SCAN single point with band energies (8 atoms, 48 k-points, bands at 105 k-points): 27 s on 4 vCPUs (Intel Xeon).", "Together these used 12 vCPU-minutes."]}}